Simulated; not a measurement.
{"formula": "KLiYF5", "space_group": "P2_1/c", "property": "doping limits", "method": {"name": "r²SCAN supercells of the charged native defects, at one k-point, corrected for their size, and set against HSE06's band edges", "program": "VASP 6.6.1, with our DFT code for the band edges and the permittivity, and pydefect 0.10.1 for the correction", "known_error": "Where two crystals' limits differed by 0.75 eV or more, the one with the lower value had reached the higher measured carrier density in 26 of 26 p-type pairs, mostly against three oxides, and 36 of 47 n-type ones, and in wide gaps the limits can be too hopeful by 0.7 eV or more."}, "notes": ["A limit is the Fermi level at which the first of these native defects costs nothing, and says nothing of whether a dopant dissolves or is shallow. The growth may be as rich in F as the element is at 0 K, and isn't limited by the hot gas.", "The remaining notes are on the crystal's structure and ground state.", "The gap of a halide in r²SCAN is typically 25 to 35% too narrow, by our tests."], "caution": "Some of these results are doubtful; see the notes after them.", "structure": {"cell": {"a": 6.447, "b": 11.697, "c": 6.269, "beta": 113.58}, "sites": [["K", "4e", 0.0551, 0.1508, 0.0408], ["Li", "4e", 0.4394, 0.745, 0.5391], ["Y", "4e", 0.3176, 0.5026, 0.18], ["F", "4e", 0.044, 0.5095, 0.8249], ["F", "4e", 0.276, 0.6966, 0.2218], ["F", "4e", 0.2908, 0.175, 0.7834], ["F", "4e", 0.3345, 0.5331, 0.549], ["F", "4e", 0.4619, 0.1058, 0.4627]], "relaxed_in": "r²SCAN", "starting_structure": "a measured one from the Crystallography Open Database"}, "values": {"host_band_gap_eV": 9.56, "p_type_limit_above_valence_band_eV": 0.72, "n_type_limit_below_conduction_band_eV": 1.04, "growth_for_these_limits": "the best for each doping", "are_only_lower_bounds": true}, "ground_state": {"method": "r²SCAN", "program": "our DFT code", "energy_above_hull_meV_per_atom": 0, "magnetic_order": "none"}, "notes_on_the_results": {"notes": ["The limits are from vacancies of K, Li, Y and F; interstitial K, Li, Y and F; the antisites F on K, F on Li, F on Y, K on F, Li on F, Y on F, Y on K, Y on Li, K on Y and Li on Y. Of the sites of F, only three were calculated. Net charges are in brackets, with any spin. With its electrons paired, each is taken at its usual charges, or, if it has none, at growing charges of both signs, up to one that is too great for it, and beyond 4 only as far as its ions' full charges lead. Unpaired electrons are tried where one of those states has a level for them. A listed state needn't be the defect's stable one anywhere in the gap, and at a high charge may include carriers that the host traps beside it. The supercell has 96 atoms, and its images lie 10.6 Å apart. There, at one mean-value k-point, away from Γ, VASP relaxed 132 defect structures with PBEsol, and then, with r²SCAN, each defect's best at each charge that it held. A relaxation stops, often at its first step in the second functional, once it is predicted to gain under 4 meV more in the first or 8 meV in the second, and that gain is counted. One that runs out of steps may have up to 50 meV left. The size correction (after Kumagai and Oba) uses a static permittivity of 6.5 to 6.7 by axis.", "Aligned by the mean electrostatic potential, HSE06's valence-band top lies 1.06 eV below r²SCAN's, and its conduction-band bottom 0.31 eV above r²SCAN's, whose gap is 8.19 eV with the supercell's settings. The chemical potentials are bounded by the crystal's competing phases, calculated in our DFT code with r²SCAN at 0 K. Any lower form of its own formula is ignored.", "p-type limit: 0.72 eV, counted from the valence-band top into the gap. With the Fermi level there, Y on K (2+) costs nothing. This is in the growth that favours p-type doping most, with chemical potentials, counted from the elements at 0 K, of −5.87 eV for K, −6.20 eV for Li, −17.72 eV for Y and −0.14 eV for F, in equilibrium with solid LiF from the Materials Project, solid KF₃ (structure by analogy) and solid K₂YF₅ from the Materials Project. The limit depends on how stable solid KF₃ really is, for which only a predicted structure was used.", "In that growth, with the Fermi level at the valence-band top, the formation energies, in the order in which the donors would pin it, are −1.44 eV for Y on K (2+), −0.66 eV for the F vacancy (+), −0.65 eV for interstitial Li (+), −0.37 eV for Li on F (2+), −0.28 eV for Y on Li (2+), 0.07 eV for interstitial F (+), 0.15 eV for K on F (2+), 1.36 eV for Y on F (4+), 2.80 eV for interstitial Y (3+), 1.37 eV for interstitial K (+), 6.38 eV for Y on F (3+, spin 1/2), 9.22 eV for interstitial Y (2+, spin 1/2), 6.25 eV for Li on F (+, spin 1/2), 6.41 eV for Y on K (+, spin 1/2), 13.52 eV for Y on F (2+), 6.94 eV for Y on Li (+, spin 1/2), 7.19 eV for K on F (+, spin 1/2) and 20.87 eV for Y on F (+, spin 1/2). Y on K (2+) has 9 F at 2.24 to 3.17 Å, where K had 9 F at 2.61 to 3.10 Å.", "n-type limit: 1.04 eV, counted from the conduction-band bottom into the gap. With the Fermi level there, the Li vacancy (−) costs nothing. This is in the growth that favours n-type doping most, with chemical potentials, counted from the elements at 0 K, of 0.00 eV for K, −0.31 eV for Li, 0.00 eV for Y and −6.04 eV for F, in equilibrium with elemental K, elemental Y and solid LiF from the Materials Project.", "In that growth, with the Fermi level at the conduction-band bottom, the formation energies, in the order in which the acceptors would pin it, are −1.04 eV for the Li vacancy (−), −0.68 eV for the K vacancy (−), −1.25 eV for F on Li (2−), −0.59 eV for interstitial F (−), −0.79 eV for F on K (2−), −0.73 eV for K on Y (2−), −0.60 eV for Li on Y (2−), −0.04 eV for the F vacancy (−), 0.41 eV for the Y vacancy (3−), 2.80 eV for Li on F (4−), 2.38 eV for Li on F (3−, spin 1/2), 1.84 eV for Li on F (2−), 3.11 eV for K on F (3−, spin 1/2), 4.28 eV for K on F (4−), 5.97 eV for Y on F (5−, spin 1/2), 4.88 eV for Y on F (4−), 4.22 eV for Y on F (3−, spin 1/2), 2.85 eV for K on F (2−), 2.05 eV for Li on F (−, spin 1/2), 4.24 eV for Y on F (2−), 6.68 eV for F on Y (3−, spin 1/2), 6.42 eV for the Y vacancy (2−, spin 1/2), 3.25 eV for K on F (−, spin 1/2), 4.51 eV for Y on F (−, spin 1/2), 5.30 eV for F on Li (−, spin 1/2), 5.74 eV for F on K (−, spin 1/2), 12.13 eV for F on Y (2−), 6.28 eV for K on Y (−, spin 1/2) and 19.09 eV for F on Y (−, spin 1/2). Where a defect costs more at a greater charge, by these energies it never takes that charge with the Fermi level in the gap. For F on Y (4−), a lower form of K on F (4−), a lower form of Li on F (4−) and Li on Y (−) there is only a rough estimate from PBEsol, by which each would pin the Fermi level later. Around the Li vacancy (−), its 4 nearest F (at first 1.84 to 1.96 Å away) move by 0.1 to 0.4 Å outwards.", "HSE06 often falls short in a gap this wide. DD-RSH-CAM, a hybrid whose exact exchange follows the crystal's screening in r²SCAN, puts the band edges 13.7 eV apart, by our DFT code and without spin–orbit coupling. With its edges in place of HSE06's, the same defects would give a p-type limit of 3.80 eV and an n-type limit of 2.08 eV. That can't be trusted across so large a difference, but the limits from HSE06 are probably too hopeful.", "F on K (2+), F on K (+), F on Li (2+), F on Li (+), F on Y (4+), K on F (4+), K on F (3+), Li on F (4+) and Li on F (3+) are left out, since each doesn't hold that charge here, and takes electrons from the valence band or from distant atoms. F on K (4−), F on Li (4−) and F on Li (3−) are left out, since each doesn't hold that charge here, and gives electrons to the conduction band or to distant atoms. F on Y (2+) and F on Y (3+) are left out, since each gave no energy, so a limit may in truth lie deeper in the gap. Whether a defect holds a charge was tested only in PBEsol or r²SCAN, so a state that is left out might be held with the Fermi level between r²SCAN's band edge and HSE06's. The p-type limit lies beyond r²SCAN's own band edge, so such a state could pin the Fermi level sooner. One of the runs for each of F on K (2+), F on Y (4+), Li on F (4+) and F on Y (4−) gave no usable energy, so a cheaper form may have been missed.", "A self-trapped hole in the perfect crystal, which isn't counted here, costs nothing with the Fermi level 2.01 eV above the valence-band top, so by this method it pins the Fermi level there first."]}, "run_times": {"this_property": ["Our DFT code, r²SCAN single point (32 atoms, 24 k-points): 24 s on 4 vCPUs (Intel Xeon).", "Our DFT code, HSE06 single point with band energies (32 atoms, 12 k-points, bands at 3 k-points): 2.0 min on 16 vCPUs (Intel Xeon).", "Our DFT code, r²SCAN single point with band energies (32 atoms, 48 k-points, bands at 4 k-points): 14 s on 16 vCPUs (Intel Xeon).", "Our DFT code, r²SCAN DFPT Γ-point phonons, permittivity and Born charges with their ground state (32 atoms, 24 k-points, further k-points of its own for the field's response): 87 s on 16 vCPUs (AMD EPYC).", "pydefect, finite-size charge corrections, 174 runs: 2 to 4 s each on 4 vCPUs, summing to 6.5 min.", "Our DFT code, r²SCAN DFPT permittivity and Born charges with their ground state (32 atoms, 24 k-points, further k-points of its own for the field's response): 25 s on 16 vCPUs (AMD EPYC).", "Our DFT code, RPA@r²SCAN dielectric matrix at one q-point with its ground state (32 atoms, 3 k-points, 1,808 empty bands, 150 eV screening cutoff): 2.2 min on 16 vCPUs (Intel Xeon).", "Our DFT code, DD-RSH-CAM single point (32 atoms, 12 k-points): 1.9 min on 16 vCPUs (Intel Xeon).", "Our DFT code, DD-RSH-CAM's screened stand-in single point with band energies (32 atoms, 12 k-points, bands at 3 k-points): 2.2 min on 16 vCPUs (Intel Xeon).", "Its runs, timed or not, include those on the perfect crystal, and any on an element, but not those behind its hull of competing phases."]}}